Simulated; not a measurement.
{"formula": "Y4Co3Ga", "space_group": "Pmm2", "property": "relaxed structure and formation energy", "method": {"name": "r²SCAN", "program": "dft", "known_error": "On magnetic metals in our tests, it missed measured formation enthalpies by 0.08 eV per atom and volumes by 2% on average. Its competing phases and elements may have used any of our builds. Put on one zero, their energies agreed within 0.13 meV per atom in nine of ten, but about one magnetic run in fifty ended in another state."}, "notes": ["A learned potential took the relaxation's first steps, and DFT finished it. No distortion of lower symmetry was looked for, except any that an order of spins or orbitals brings, so the crystal may be unstable against one.", "The hull is built from a list of measured and predicted phases of these elements, in the same method. Most of those were relaxed by a learned potential and then loosely by DFT, which in a few left the potential's cell as it was.", "In our tests the cohesive energies of 22 transition metals missed by 0.4 eV per atom on average, and a compound carries its elements' errors in proportion.", "The states at the Fermi level are averaged over about 0.1 eV.", "A label such as Y1 counts that element's sites, in the structure's order.", "The formation energy is relative to hcp Y (ferromagnetic in r²SCAN, unlike the real metal; the moments lower that metal by about 40 meV per Y atom), ferromagnetic fcc Co (lower in r²SCAN than its usual form) and α-Ga.", "Our list of phases has no other structure of this formula, so none was compared.", "r²SCAN puts the magnetic metals Cr, Fe and Co too low in energy beside many of their compounds, so one that has been made can seem unstable, most of all where that element is among its competing phases. In our tests, the formation energies of CoSb, Co₂P, Zr₂Co, HfCo₂, FeGe, FeSi and Cr₃Si lay about 0.1 to 0.2 eV per atom above measured ones, but those of Pt's alloys with Cr or Fe (CrPt₃, FePt, FePt₃ and Fe₃Pt) lay about as far below.", "r²SCAN can give a metal moments that are too large, or that the real one lacks, and can choose the wrong order."], "caution": "Some of these results are doubtful; see the notes after them.", "structure": {"cell": {"a": 3.986, "b": 4.068, "c": 10.677}, "sites": [["Y", "1a", 0, 0, 0], ["Y", "1b", 0, 0.5, 0.2889], ["Y", "1c", 0.5, 0, 0.5019], ["Y", "1d", 0.5, 0.5, 0.7786], ["Co", "1a", 0, 0, 0.69], ["Co", "1b", 0, 0.5, 0.5946], ["Co", "1c", 0.5, 0, 0.2126], ["Ga", "1d", 0.5, 0.5, 0.0753]], "relaxed_in": "r²SCAN", "before_relaxation": {"source": "a calculated one from the Alexandria database", "space_group": "Pmm2", "cell": {"a": 4.018, "b": 4.087, "c": 10.356}, "sites": [["Y", "1a", 0, 0, 0], ["Y", "1b", 0, 0.5, 0.2912], ["Y", "1c", 0.5, 0, 0.4973], ["Y", "1d", 0.5, 0.5, 0.7763], ["Co", "1a", 0, 0, 0.6885], ["Co", "1b", 0, 0.5, 0.5882], ["Co", "1c", 0.5, 0, 0.2101], ["Ga", "1d", 0.5, 0.5, 0.0773]]}}, "values": {"formation_energy_eV_per_atom": -0.206, "energy_above_hull_meV_per_atom": 82, "cohesive_energy_eV_per_atom": 4.39, "band_gap_eV": 0.0, "states_at_fermi_level_per_eV_per_atom": 0.75, "unenhanced_sommerfeld_coefficient_mJ_per_K2_per_mol_of_atoms": 1.77, "density_g_per_cm3": 5.77, "volume_Å3_per_atom": 21.64, "magnetic_order": "ferrimagnetic", "kind_of_order_is_decided_in_this_method": false, "net_moment_μB_per_formula_unit": 0.53, "dimensions_of_bonding": 3, "is_polar": true, "nearest_neighbours_Å": {"Co–Co": 2.28, "Co–Ga": 2.51, "Y–Co": 2.8, "Y–Ga": 2.96}, "neighbours": {"Y1": "4 Ga at 2.96 Å, 3 Co (2 at 3.02 and 1 at 3.31 Å) and 6 Y at 3.70 Å", "Y2": "5 Co (4 at 2.96 and 1 at 3.26 Å), 2 Ga at 3.03 Å and 6 Y (4 at 3.64 and 2 at 3.70 Å)", "Y3": "7 Co (2 at 2.83, 4 at 3.01 and 1 at 3.09 Å) and 6 Y (2 at 3.59 and 4 at 3.64 Å)", "Y4": "6 Co (2 at 2.80 and 4 at 3.00 Å), 1 Ga at 3.17 Å and 6 Y (2 at 3.59 and 4 at 3.70 Å)", "Co1 and Co2": "2 Co at 2.28 Å (127° apart) and 7 Y at 2.80 to 3.31 Å", "Co3": "2 Ga at 2.51 Å (108° apart) and 7 Y (4 at 2.96, 2 at 3.02 and 1 at 3.09 Å)", "Ga": "2 Co at 2.51 Å (108° apart) and 7 Y (4 at 2.96, 2 at 3.03 and 1 at 3.17 Å)"}, "shortest_distances_of_other_pairs_Å": {"Ga–Ga": 3.99}, "lowest_mixture_of_other_formulas": [{"formula": "YCo", "space_group": "R-3m", "share_of_atoms": 0.55, "formation_energy_eV_per_atom": -0.116, "structure_is_from": "the Materials Project"}, {"formula": "Y3Ga2", "space_group": "I4/mcm", "share_of_atoms": 0.312, "formation_energy_eV_per_atom": -0.653, "structure_is_from": "the Materials Project"}, {"formula": "Y3Co8", "space_group": "Im-3m", "share_of_atoms": 0.138, "formation_energy_eV_per_atom": -0.14, "structure_is_by_analogy": true}], "energy_above_that_mixture_meV_per_atom": 82}, "notes_on_the_results": {"notes": ["The relaxed crystal is itself among the listed phases, one from Alexandria.", "The magnetic order is undecided, since the lowest states are too close to rank with confidence."]}, "run_times": {"relaxation_and_ground_state": ["The learned potential PET-OMat, first guess at the structure, which DFT may not use (8 atoms): 17 s on 4 vCPUs (Intel Xeon).", "r²SCAN single point, 8 runs (8 atoms): from 12 s (60 k-points, spin-polarised) to 35 s (196 k-points, spin-polarised, light settings) on 4 vCPUs (AMD EPYC), summing to 3.5 min.", "r²SCAN single point, 15 runs (spin-polarised): from 15 s (16 atoms, 108 k-points, light settings) to 41 s (16 atoms, 264 k-points) on 16 vCPUs (AMD EPYC), summing to 6.1 min.", "r²SCAN relaxation, 2 runs (8 atoms, 240 k-points, spin-polarised, 6 steps): 24 to 33 s each on 16 vCPUs (AMD EPYC).", "r²SCAN single point with band energies (8 atoms, 528 k-points, bands at 219 k-points, spin-polarised): 35 s on 16 vCPUs (AMD EPYC).", "Together these used 2.3 vCPU-hours."]}}